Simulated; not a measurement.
{"step": "SiH3Cl* → SiH3* + Cl*", "covered_by": "Si*, 20 in the cell, or 12.6 a nm²", "face": "MnP-type RhSi(011)", "about": "Part of a network of reactions for the thermal atomic layer deposition of RhSi on itself. The slab was cut from the crystal at rev-vdW-DF2's lattice (a = 5.570, b = 3.107, c = 6.393 Å), and is 7.0 Å thick, with its lowest 50% of atoms held and Si outermost. In rev-vdW-DF2 it had the lowest surface energy of 38 endings of 9 low-index faces that aren't polar, each in its smallest cell, at chemical potentials midway between those of the film's equilibria with its two neighbouring solids. In rev-vdW-DF2's tests of this slab with Cl, CO and an adatom, a finer k-mesh than the energies' moved an energy of adsorption by up to 0.02 eV (1.2%), and more held layers by 0.05 eV (3.8%), where the percentages are of those energies' mean size. The film is taken to be this form of the crystal, though it may grow in another, or be amorphous.", "method": "Plane-wave PAW DFT in our DFT code. rev-vdW-DF2 made the structures and vibrations, from starts that learned potentials proposed, and r²SCAN+rVV10, optB88-vdW and RPBE are single points on those structures. optB88-vdW is close kin to rev-vdW-DF2, so their agreement shows little. RPBE has no dispersion, so it binds large fragments too weakly, to the slab and to each other. A star marks what is adsorbed. Energies are electronic, with no zero-point energy unless they say so. PET-MAD ran with D3 dispersion. The slab is Rh48Si48, with its lowest 48 atoms held, in a cell of 1.58 nm² by 27.5 Å, with a dipole correction. Its k-mesh is 2×2 shifted for structures and 2×2 shifted for energies, which are extrapolated from a Gaussian smearing of 0.2 eV. Each energy had a search for lower electronic states. rev-vdW-DF2's also tested for a magnet, and the other methods have spin only where it found one. In a bond or a structure the slab's atoms are marked (s) and the layer's (l), and z is from the slab's highest atom under the layer alone. Atoms count as bonded within 1.22 times the sum of their covalent radii plus 0.1 Å, and hollows of different stacking aren't told apart. Wavenumbers are with the slab held still, so by the reduced mass the stretch of a bond to one of its atoms is too low, by up to about half where that atom is much the lighter. The layer is held still too, so the stretch of a heavy atom's bond to one of its light atoms can be several times too low. The layer serves as the surface. Its atoms stay near their places in the lowest arrangement found in which all touch the slab, and none of the slab's moves by over about 1.8 Å. Each energy is taken against that layer alone. Whatever the equation names is added to the whole layer. Whether such a layer would form, or last at a process's temperature, isn't tested here. Each reactant and product is at its lowest found, in a cell of its own with the whole layer. But SiH3Cl* was sought by landing the free molecule, so a lower form may lie behind a barrier. A path may pass through such a form, and the values still count from the given one.", "the_layer_alone_in_rev-vdW-DF2": {"copies_by_their_bonds": {"Si to 2 Rh and 1 Si": 8, "Si to 1 Rh and 1 Si": 7, "Si to 1 Si": 3, "Si to 2 Rh": 1, "Si to 1 Rh and 2 Si": 1}, "contacts_of_bonding_length_between_copies": {"Si–Si": 27}}, "search": "The learned potential PET-MAD began 18 scans and 40 guesses with the bonds half made, and refined the lowest. DFT tried 1 of its lowest paths, and a lower one may exist. Moves between sites are taken to be faster than the step.", "known_errors": ["Against 15 barriers of small molecules on Ru, Rh, Ir and NiAl, derived from measurements (three are those of functionals that match molecular beams, one of them RPBE), the mean absolute error was 0.41 eV (46% of the mean size) in rev-vdW-DF2, 0.50 (55%) in r²SCAN+rVV10, 0.35 (39%) in optB88-vdW and 0.16 (18%) in RPBE. On average rev-vdW-DF2 put the 7 from the gas 0.56 eV (77%) too low, the 5 splittings on the surface 0.29 eV (31%) too low and the 3 recombinations 0.28 eV (22%) too high. In rev-vdW-DF2, 29 differences between them of over 0.2 eV (0.87 on average) were 58% off, and 86% had the right sign. So rev-vdW-DF2 missed our pass mark (0.2 eV and 25%, with differences under 50% off and 85% right in sign). RPBE met it. Trends between faces are barely tested. No measured case had a halogen, a precursor or a large ligand, or was on Mo or a silicide.", "That check is of clean faces. Among spectators only two values were checked, water's binding among O on Ru and CO's barrier to burning among O on Rh (with 0.44 of a layer, against the measured 0.5), and the mean absolute error was 0.18 eV (20% of the mean size) in rev-vdW-DF2, 0.33 (37%) in r²SCAN+rVV10, 0.18 (21%) in optB88-vdW and 0.27 (30%) in RPBE. These are too few for a pass.", "A lower arrangement may exist. A fragment that is no step's reactant has seldom had such a start.", "Of 161 random states and tops on covered faces, a search twice as long from another seed found one lower by over 0.1 eV for 29 (18%), by 1.12 eV at most, and only a higher one for 25. It found one for 1 of the 2 that had none.", "In 14 random cases with no spin in the narrower cells, VASP's r²SCAN+rVV10 gave the saddles' heights over their two ends within 0.008 eV of this program's on average (1.0% of their mean size), and 0.04 eV at worst."], "outcome": "The top is a saddle that was converged on DFT's forces, with a negative curvature along its mode. DFT relaxations from its two sides gave the structures before and after it. Those could stop at 0.05 eV/Å, so either may be a shelf and no true minimum.", "top_above_the_reactants_eV": {"covered": {"rev-vdW-DF2": 0.46, "r²SCAN+rVV10": 0.47, "optB88-vdW": 0.53, "RPBE": 0.71, "range": "0.25 eV, 46% of their mean size (0.07 eV without RPBE)"}, "clean": {"rev-vdW-DF2": 0.0, "r²SCAN+rVV10": 0.01, "optB88-vdW": 0.01, "RPBE": 0.04}}, "top_above_the_free_molecule_eV": {"covered": {"rev-vdW-DF2": 0.11, "r²SCAN+rVV10": 0.1, "optB88-vdW": 0.11, "RPBE": 0.89, "range": "0.79 eV, 261% of their mean size (0.01 eV without RPBE)", "signs": "agree"}, "clean": {"rev-vdW-DF2": -0.61, "r²SCAN+rVV10": -0.68, "optB88-vdW": -0.54, "RPBE": 0.12}}, "top_above_the_products_eV": {"covered": {"rev-vdW-DF2": 1.27, "r²SCAN+rVV10": 1.34, "optB88-vdW": 1.4, "RPBE": 1.55, "range": "0.28 eV, 20% of their mean size (0.13 eV without RPBE)"}, "clean": {"rev-vdW-DF2": 1.13, "r²SCAN+rVV10": 1.25, "optB88-vdW": 1.13, "RPBE": 1.12}}, "reaction_energy_eV": {"covered": {"rev-vdW-DF2": -0.81, "r²SCAN+rVV10": -0.88, "optB88-vdW": -0.87, "RPBE": -0.83, "range": "0.07 eV, 8% of their mean size (0.07 eV without RPBE)", "signs": "agree"}, "clean": {"rev-vdW-DF2": -1.13, "r²SCAN+rVV10": -1.23, "optB88-vdW": -1.12, "RPBE": -1.08}}, "rise_of_the_top_from_the_clean_face_eV": {"rev-vdW-DF2": 0.72, "r²SCAN+rVV10": 0.78, "optB88-vdW": 0.65, "RPBE": 0.77, "range": "0.13 eV, 18% of their mean size (0.13 eV without RPBE)", "signs": "agree"}, "rates": {"about": "By transition-state theory, at kT/h over the highest in free energy of the top and the two sides, with no tunnelling, diffusion or count of equivalent paths. Where two fragments meet, a constant is per site, and is to be multiplied by both coverages. The adsorbate's atoms vibrate harmonically on a rigid slab, with imaginary modes and those under 50 cm⁻¹ raised to that, which understates the entropy of what is loosely bound. They leave out the layer's own vibrations and the entropy of its arrangements.", "°C": [200, 300, 400], "forward": {"rev-vdW-DF2_zero_point_change_to_the_top_eV": -0.02, "rev-vdW-DF2_prefactor_over_the_top_at_300_°C_per_s": "2.8e+11", "log10_rate_constant_per_s": {"rev-vdW-DF2": [6.8, 7.6, 8.2], "r²SCAN+rVV10": [6.7, 7.6, 8.1], "optB88-vdW": [6.1, 7.0, 7.7], "RPBE": [4.1, 5.4, 6.3], "range": [2.7, 2.2, 1.9], "range_without_RPBE": [0.7, 0.6, 0.5]}}, "backward": {"rev-vdW-DF2_zero_point_change_to_the_top_eV": 0.01, "rev-vdW-DF2_prefactor_over_the_top_at_300_°C_per_s": "4.8e+11", "log10_rate_constant_per_s": {"rev-vdW-DF2": [-2.0, 0.4, 2.1], "r²SCAN+rVV10": [-2.7, -0.2, 1.6], "optB88-vdW": [-3.3, -0.7, 1.1], "RPBE": [-4.9, -2.0, 0.0], "range": [2.9, 2.4, 2.1], "range_without_RPBE": [1.3, 1.1, 1.0]}}, "from_the_gas": {"about": "Of an ideal gas that is trapped at every collision, and then either leaves or takes this step, on 15 sites a nm².", "collisions_per_site_and_s_at_10_Pa": [9900.0, 9000.0, 8300.0], "log10_chance_per_collision": {"rev-vdW-DF2": [-5.0, -4.6, -4.3], "r²SCAN+rVV10": [-4.9, -4.6, -4.3], "optB88-vdW": [-5.0, -4.6, -4.3], "RPBE": [-13.3, -11.5, -10.2], "range": [8.4, 6.9, 5.9], "range_without_RPBE": [0.1, 0.0, 0.0]}}}, "in_rev-vdW-DF2": {"apart": {"SiH3Cl*": "no bond to the slab", "Cl*": "Cl to 1 Si", "SiH3*": "Si to 1 Si"}, "along_the_path": {"before": {"eV_against_the_top_on_the_structures_mesh": -0.41, "parting_Si1–Cl5_Å": 2.07, "bonded": "no bond to the slab"}, "top": {"eV_against_the_top_on_the_structures_mesh": 0.0, "parting_Si1–Cl5_Å": 2.32, "bonded": "Si to 1 Si; Cl to 1 Si"}, "after": {"eV_against_the_top_on_the_structures_mesh": -1.01, "parting_Si1–Cl5_Å": 4.32, "bonded": "Si to 1 Si; Cl to 1 Si"}}, "at_the_top": {"bonds_to_the_slab_Å": {"Si1–Si(l)": [2.74], "Cl5–Si(l)": [2.55]}, "own_bonds_Å": {"Si1–H2": 1.48, "Si1–H3": 1.49, "Si1–H4": 1.49, "Si1–Cl5": 2.32}, "bader_charge_e": -0.17, "bader_charges_e": {"Si1": 2.41, "H2": -0.63, "H3": -0.64, "H4": -0.64, "Cl5": -0.67}, "work_function_eV": {"the_layer_alone": 4.66, "with_it": 4.64}, "wavenumbers_cm-1": "150i 55 93 112 153 223 226 636 729 741 778 857 2076 2164 2199", "structure_Å": "Si1 0.00 0.00 3.28; H2 -0.30 0.73 4.53; H3 1.43 -0.30 3.01; H4 -1.12 -0.13 2.30; Cl5 -0.40 -2.17 4.01; Si(l) 0.54 2.22 1.76; Si(l) -0.48 -2.82 1.55"}}, "notes": ["SiH3Cl* is bound differently on the clean face (Si to 1 Rh; H to 1 Rh), so the two faces' values are of unlike states.", "SiH3Cl* is taken as it lands from the gas, with no full bond from its Si to the slab. A form with one may be much lower, and may be the one in which it lands on another face.", "On the clean face, the saddle's mode hardly changes the reacting Si–Cl distance, so it's mainly another motion, such as a turn, a slide or an approach to the slab.", "The two faces' tops are bound in unlike ways, so their difference includes a change of path.", "In RPBE the reactant lies above the free molecule at this structure, so barriers and rates from that state mean little there."], "doubts": ["Some of these results are doubtful; see the notes after them."], "notes_on_the_results": {"doubts": ["In rev-vdW-DF2 3 of 5 starts of SiH3Cl* on the clean face didn't stay as they were. The lowest of those became SiH2* + Cl* + H*, 1.19 eV below the given state, which may be short-lived.", "Cl* moves an atom of the slab or the layer by 0.78 Å, so it doesn't simply lie on the face as that was cut.", "In rev-vdW-DF2 1 of 5 starts of SiH3* on the clean face didn't stay as they were. The lowest of those became SiH2* + H*, 0.12 eV below the given state, which may be short-lived."]}, "run_times": ["a search for a fragment's layers with the learned potential PET-MAD (132 atoms): 6,828 s on 16 vCPUs (AMD EPYC).", "anneals by molecular dynamics, and relaxations with a learned potential, and not DFT (116 atoms): 104 s on one shared H100.", "relaxations with a learned potential, and not DFT (116 atoms): 1 s on one shared H100.", "rev-vdW-DF2 relaxation of a slab in our DFT code, 5 runs (116 atoms): 104 to 247 s each on 16 vCPUs (AMD EPYC, Intel Xeon).", "rev-vdW-DF2 single point on a slab in our DFT code, with a search for lower electronic states, 4 runs (116 to 121 atoms): 54 to 912 s each on 16 vCPUs (AMD EPYC, Intel Xeon).", "a search for a fragment's poses with the learned potential PET-MAD (121 atoms): 377 s on 16 vCPUs (Intel Xeon).", "a search for a step's saddles with the learned potential PET-MAD (121 atoms): 1,307 s on 16 vCPUs (AMD EPYC).", "rev-vdW-DF2 search for a saddle and its ends in our DFT code, with the learned potential PET-MAD choosing the steps (121 atoms): 1,126 s on 16 vCPUs (AMD EPYC).", "r²SCAN+rVV10 single point on a slab in our DFT code, with a search for lower electronic states, 2 runs (116 to 121 atoms): 153 to 252 s each on 16 vCPUs (AMD EPYC, Intel Xeon).", "optB88-vdW single point on a slab in our DFT code, with a search for lower electronic states, 2 runs (116 to 121 atoms): 66 to 109 s each on 16 vCPUs (Intel Xeon).", "RPBE single point on a slab in our DFT code, with a search for lower electronic states, 2 runs (116 to 121 atoms): 56 to 59 s each on 16 vCPUs (AMD EPYC, Intel Xeon).", "rev-vdW-DF2 force constants of an adsorbate by finite differences in our DFT code (121 atoms): 631 s on 16 vCPUs (AMD EPYC)."]}